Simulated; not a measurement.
{"formula": "GeTe2", "space_group": "Ibam", "property": "band gap", "method": {"name": "HSE06, without phonons or spin–orbit coupling, but for the values that name the coupling", "program": "dft", "known_error": "In our tests HSE06 closed several narrow gaps, of up to 0.3 eV, and an optical one of 0.75 eV. A zero can also be false where the real crystal has a lower symmetry."}, "notes": ["The calculation keeps the crystal's symmetry, so it could miss a gap that needs orbitals or charges to order, or atoms to pair."], "values": {"band_gap_eV": 0.0, "band_gap_with_spin_orbit_eV": 0.0}, "measured": ["Measured on GeTe2 (amorphous): optical gap 0.85 eV (film, as-deposited by vacuum evaporation, Tauc plot).", "Measured on GeTe2 (cubic): optical gap 0.7 eV (film, annealed at 200 °C, crystallised, some Te-Te bonds, Tauc plot)."], "structure": {"cell": {"a": 6.77, "b": 9.313, "c": 6.578}, "sites": [["Ge", "4a", 0, 0, 0.25], ["Te", "8j", 0.2285, 0.1397, 0]], "relaxed_in": "r²SCAN+rVV10", "starting_structure": "a calculated one from the Open Quantum Materials Database"}, "ground_state": {"method": "r²SCAN+rVV10", "program": "dft", "energy_above_hull_meV_per_atom": 61, "band_gap_eV": 0.0, "band_gap_with_spin_orbit_eV": 0.0, "magnetic_order": "none"}, "notes_on_the_results": {"notes": ["The valence and conduction bands overlap, by at least 0.18 eV.", "When HSE06 is made self-consistent with spin–orbit coupling, any gap is still under 0.05 eV.", "The remaining notes are on the crystal's structure and ground state.", "Another structure of this formula, one built by analogy with a form of GeSe₂, in space group I-42d, whose strongest bonds, judged by their lengths, form a three-dimensional network, lies 36 meV per atom below the crystal.", "Spin–orbit coupling takes the ground state's density of states at the Fermi level from 0.13 to 0.10 per eV per atom."]}, "run_times": {"this_property": ["HSE06 single point with band energies (6 atoms, 4×4×4 k-mesh, bands at 5 k-points): 65 s on 16 vCPUs (AMD EPYC).", "HSE06+SOC single point with band energies (6 atoms, 4×4×4 k-mesh, bands at 1 k-point): 4.4 min on 16 vCPUs (AMD EPYC).", "Together these used 88 vCPU-minutes."]}}